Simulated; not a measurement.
{"formula": "Sr2Ir2Cu", "space_group": "Immm", "property": "Mössbauer parameters", "of": {"nucleus": "193Ir"}, "method": {"name": "r²SCAN", "program": "dft", "known_error": "These runs use's own PAW data, which differ from the ground state's."}, "notes": ["Spin–orbit coupling is left out, which can move the gradients at and beside Ir. In our tests it moved some heavy elements' by next to nothing, and Bi's in Bi₂Se₃ by over half."], "structure": {"cell": {"a": 4.583, "b": 5.055, "c": 9.634}, "sites": [["Sr", "4i", 0, 0, 0.3093], ["Ir", "4g", 0, 0.255, 0], ["Cu", "2b", 0, 0.5, 0.5]], "relaxed_in": "r²SCAN", "starting_structure": "a calculated one from the Alexandria database"}, "values": {"sites": {"Ir": {"isomer_shift_mm_per_s": 2.06, "quadrupole_splitting_mm_per_s": 1.33, "Vzz_1e21_V_per_m2": 8.59, "asymmetry": 0.2, "Vzz_axis": "along c"}}}, "ground_state": {"method": "r²SCAN", "program": "dft", "energy_above_hull_meV_per_atom": 15, "magnetic_order": "none"}, "notes_on_the_results": {"notes": ["The parameters are for atoms at rest. Velocities are for the γ ray of 73 keV. The splitting has the sign of eQVzz, for the ground level's tabulated quadrupole moment Q of +751 mb (Stone, IAEA, INDC(NDS)-0833, 2021).", "At Ir, a coarser mesh of k-points changes the quadrupole splitting by 0.23 mm/s.", "By Löwdin's projections in the DFT code, Ir's d orbitals hold 8.07 electrons, and dxy + dx²−y² − (dxz + dyz)/2 − dz² is −0.31, with z along the axis of Vzz. These counts move charge from anions to cations, so they compare only between sites with like neighbours, and to about 0.03 electron. A positive imbalance makes Vzz more positive, but uneven p orbitals, which aren't counted, often outweigh it.", "The isomer shift is against Ir metal, from the density at the nucleus by a straight line that is fitted to the measured shifts of 7 sites. So few sites make the known error itself unsure, and five of them are complex ions, which we calculated in salts of our own choice."]}, "run_times": {"this_property": ["r²SCAN single point with electric field gradients (5 atoms, 3,888 k-points): 90 s on 4 vCPUs (Intel Xeon).", "r²SCAN single point with electric field gradients on a coarser k-mesh as a check (5 atoms, 2,000 k-points): 44 s on 4 vCPUs (Intel Xeon).", "r²SCAN single point (5 atoms, 864 k-points): 26 s on 4 vCPUs (AMD EPYC).", "Together these used 11 vCPU-minutes."]}}